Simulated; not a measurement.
{"formula": "Rb2CdU2Se6", "space_group": "C2/m", "property": "Bader charges", "method": {"name": "r²SCAN+rVV10, with Bader's analysis of the density", "program": "our DFT code", "known_error": "In our tests on over 100 crystals, our DFT code's and VASP's mean charges of an element differed by 0.01 e in the median, and by about 0.3 e at most, in perchlorates, where our DFT code's match a calculation with all the electrons."}, "notes": ["A Bader charge is not an oxidation state: in a salt it's usually smaller, and in an alloy it also counts how the atoms share the space.", "Our own script averages the atoms' charges, and gives any maximum of the density on a bond between two like atoms of a non-metal or metalloid to those atoms.", "Electrons between the atoms, as in an electride, count as an atom's unless the density has a maximum there.", "The values leave out spin–orbit coupling.", "The remaining notes are on the crystal's structure and ground state.", "A partly filled 5f shell has several states in r²SCAN, and a calculation can end in one that is up to 0.1 eV per atom above the lowest, with another gap and another ranking of the magnetic orders.", "The ground state's moments on uranium are the spins alone, without the orbital moments that spin–orbit coupling brings. The real moments on uranium, and their order, may be quite different, or they may vanish.", "r²SCAN puts the filled 5f levels of uranium too high and the empty ones too low, which can close a gap, and then makes its magnetic order unreliable.", "The ground state's two gaps alone don't show whether spin–orbit coupling has inverted the bands.", "r²SCAN+rVV10 can give a metal moments that are too large, or that the real one lacks, and can choose the wrong order."], "caution": "The crystal's structure or ground state is in some doubt; see the notes after the results.", "values": {"mean_charges_e": {"Rb": 0.81, "Cd": 0.92, "U": 1.97, "Se": -1.08}, "mean_basin_volumes_Å3": {"Rb": 29.2, "Cd": 18.8, "U": 20.7, "Se": 37.2}}, "structure": {"cell": {"a": 7.123, "b": 12.393, "c": 8.413, "beta": 105.8}, "sites": [["Rb", "4g", 0, 0.1621, 0], ["Cd", "2c", 0, 0, 0.5], ["U", "4h", 0, 0.3336, 0.5], ["Se", "4i", 0.276, 0, 0.3058], ["Se", "8j", 0.2339, 0.1708, 0.6958]], "relaxed_in": "r²SCAN+rVV10", "starting_structure": "a calculated one from the Alexandria database"}, "ground_state": {"method": "r²SCAN+rVV10", "program": "our DFT code", "energy_above_hull_meV_per_atom": 26, "magnetic_order": "ferromagnetic", "kind_of_order_is_decided_in_this_method": false}, "notes_on_the_results": {"notes": ["The basins leave out 4% of the cell, where the density is under 0.001 electrons per bohr³.", "The remaining notes are on the crystal's structure and ground state.", "The magnetic order is undecided, since the lowest states are too close to rank with confidence."]}, "run_times": {"this_property": ["Our DFT code, r²SCAN+rVV10 single point with Bader charges (11 atoms, 240 k-points, spin-polarised): 2.0 min on 16 vCPUs (Intel Xeon)."]}}